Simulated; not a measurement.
{"fragment": "MoH", "formula": "MoH", "face": "Mo₅Si₃(110)", "about": "Part of a network of reactions for the thermal atomic layer deposition of Mo5Si3 on itself. The slab was cut from the crystal at rev-vdW-DF2's lattice (a = 9.661, c = 4.905 Å), and is 6.8 Å thick, with its lowest 39% of atoms held and Si outermost. In rev-vdW-DF2 it had the lowest surface energy of 18 endings of 3 low-index faces that aren't polar, each in its smallest cell, at chemical potentials midway between those of the film's equilibria with its two neighbouring solids. In rev-vdW-DF2's tests of this slab with Cl, CO and an adatom, a finer k-mesh than the energies' moved an energy of adsorption by up to 0.01 eV (0.7%), a wider cell (where the site was the same) by 0.010 eV (0.5%), and more held layers by 0.11 eV (5.8%), where the percentages are of those energies' mean size.", "method": "Plane-wave PAW DFT. rev-vdW-DF2 made the structures and vibrations, from starts that learned potentials proposed, and r²SCAN+rVV10, optB88-vdW and RPBE are single points on those structures. optB88-vdW is close kin to rev-vdW-DF2, so their agreement shows little, and RPBE has no dispersion, so it binds large fragments too weakly. A star marks what is adsorbed. Each fragment is alone in its cell on a clean face, where a film that grows is crowded and rough. Energies are electronic, with no zero-point energy unless they say so. The slab is Mo30Si24, with its lowest 21 atoms held, in a cell of 1.01 nm² by 22.5 Å, with a dipole correction. Its k-mesh is 2×2 shifted for structures and 3×3 for energies, which are extrapolated from a Gaussian smearing of 0.2 eV. Each energy had a search for lower electronic states. rev-vdW-DF2's also tested for a magnet, and the other methods have spin only where it found one. Free molecules and solids were relaxed in rev-vdW-DF2 too, in cells and meshes of their own, and each method has one cutoff for them and the slab. Atoms count as bonded within 1.22 times the sum of their covalent radii plus 0.1 Å, and hollows of different stacking aren't told apart. Wavenumbers are with the slab held still, so by the reduced mass the stretch of a bond to one of its atoms is too low, by up to about half where that atom is much the lighter.", "search": "The learned potential PET-MAD relaxed 32 starts, which were made by docking it at random sites. It then tried 16 changes to the lowest. Another learned potential relaxed 48 more starts. DFT relaxed 3 of the proposed structures.", "known_errors": ["Against 9 binding energies of H, O and small molecules on Ru, Rh and Ir, derived from measurements, the mean absolute error was 0.33 eV (29% of the mean size) in rev-vdW-DF2, 0.49 (43%) in r²SCAN+rVV10, 0.33 (29%) in optB88-vdW and 0.29 (25%) in RPBE. In rev-vdW-DF2, all of them were too strong. RPBE's error is mostly that of NH₃ and two alkanes, which it binds too weakly or not at all. In rev-vdW-DF2, 7 differences between them of over 0.2 eV (0.61 on average) were 25% off, and 100% had the right sign. So rev-vdW-DF2 missed our pass mark (0.2 eV and 25%, with differences under 50% off and 85% right in sign). Trends between faces are barely tested. No measured case had a halogen, a precursor or a large ligand, or was on Mo or a compound.", "In all 26 whole reactions that were checked against tabulated enthalpies (of metal halides, carbonyls and RuO₄), all four methods put the way from the gaseous precursor to the film too far uphill, by a mean 1.6 to 1.9 eV a molecule (47% to 57% of the mean size). Their spread doesn't show this error, and how it's shared among the steps is unknown.", "A random 75 early fragments were searched again, about three times as hard and from another seed. In rev-vdW-DF2 that found a state over 0.1 eV lower (3% of a mean formation energy) in 6 of them, by at most 0.8 eV. The larger ones among them had had about 50 to 65 starts on PET-MAD, where later ones have 112."], "first_starts_that_became_something_else_on_PET-MAD": {"Mo* + H*": 1}, "formation_energy_eV": {"reaction": "Mo(solid) + 0.5 H2(g) → MoH*", "rev-vdW-DF2": 1.02, "r²SCAN+rVV10": 0.93, "optB88-vdW": 1.03, "RPBE": 0.95, "range": "0.10 eV, 10% of their mean size (0.10 eV without RPBE)", "signs": "agree"}, "in_rev-vdW-DF2": {"bonded": "Mo to 3 Mo and 3 Si; H to 1 Mo", "bonds_to_the_slab_Å": {"Mo1–Si(s)": [2.38, 2.41, 2.51], "Mo1–Mo(s)": [2.61, 2.89, 3.24], "H2–Mo(s)": [1.85]}, "own_bonds_Å": {"Mo1–H2": 1.97}, "bader_charge_e": -0.2, "bader_charges_e": {"Mo1": 0.2, "H2": -0.4}, "work_function_eV": {"clean": 4.92, "with_it": 4.55}, "d_band_centre_of_the_bonded_atoms_when_clean_eV": -0.35, "largest_move_of_a_slab_atom_Å": 0.22, "wavenumbers_cm-1": "115 191 203 376 985 1363", "poses_and_their_eV_above_it_on_the_structures_mesh": [["Mo to 3 Mo and 3 Si; H to 1 Mo", 0.0], ["Mo to 3 Mo and 3 Si", 0.46], ["Mo to 3 Mo and 3 Si; H to 1 Si", 0.53]], "structure_Å": "Mo1 0.00 0.00 0.69; H2 -1.86 0.61 0.89; Mo(s) 0.84 0.51 -2.02; Si(s) -0.79 -1.43 -1.04; Mo(s) -1.68 1.31 -0.81; Mo(s) 1.90 -2.01 -1.00; Si(s) 2.41 0.39 0.10; Si(s) 0.76 2.20 0.05"}, "run_times": ["a search for a fragment's poses with the learned potential PET-MAD (56 atoms): 121 s on 16 vCPUs (AMD EPYC).", "relaxations with a learned potential, and not DFT (56 atoms): 6 s on one shared H100.", "rev-vdW-DF2 relaxation of a slab, 4 runs (54 to 56 atoms): 20 to 244 s each on 16 vCPUs (AMD EPYC, Intel Xeon).", "rev-vdW-DF2 single point on a slab, with a search for lower electronic states, 3 runs (54 to 56 atoms): 14 to 301 s each on 16 vCPUs (AMD EPYC, Intel Xeon).", "r²SCAN+rVV10 single point on a slab, with a search for lower electronic states, 2 runs (54 to 56 atoms): 105 to 132 s each on 16 vCPUs (AMD EPYC, Intel Xeon).", "optB88-vdW single point on a slab, with a search for lower electronic states, 2 runs (54 to 56 atoms): 19 to 33 s each on 16 vCPUs (AMD EPYC).", "RPBE single point on a slab, with a search for lower electronic states, 2 runs (54 to 56 atoms): 16 to 45 s each on 16 vCPUs (AMD EPYC).", "rev-vdW-DF2 force constants of an adsorbate by finite differences in the DFT code (56 atoms): 131 s on 16 vCPUs (AMD EPYC)."]}